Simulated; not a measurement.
{"formula": "Ba3PdO", "space_group": "C2/c", "property": "Bader charges", "method": {"name": "r²SCAN+rVV10, with Bader's analysis of the density", "program": "our DFT code", "known_error": "In our tests on over 100 crystals, our DFT code's and VASP's mean charges of an element differed by 0.01 e in the median, and by about 0.3 e at most, in perchlorates, where our DFT code's match a calculation with all the electrons."}, "notes": ["Sites are numbered by element in the order of the structure's list, and are given only where an element's atoms differ by 0.05 e or more.", "A Bader charge is not an oxidation state: in a salt it's usually smaller, and in an alloy it also counts how the atoms share the space.", "Our own script averages the atoms' charges, and gives any maximum of the density on a bond between two like atoms of a non-metal or metalloid to those atoms.", "Electrons between the atoms, as in an electride, count as an atom's unless the density has a maximum there."], "structure": {"cell": {"a": 14.685, "b": 12.622, "c": 8.091, "beta": 108.17}, "sites": [["Ba", "8f", 0.122, 0.1114, 0.1407], ["Ba", "8f", 0.1259, 0.2387, 0.6157], ["Ba", "8f", 0.14, 0.4664, 0.0033], ["Pd", "4e", 0, 0.3363, 0.25], ["Pd", "4e", 0, 0.9294, 0.25], ["O", "8f", 0.1993, 0.4014, 0.7567]], "relaxed_in": "r²SCAN+rVV10", "starting_structure": "a calculated one from the Alexandria database"}, "values": {"mean_charges_e": {"Ba": 1.1, "Pd": -1.82, "O": -1.49}, "charges_of_unlike_sites_e": {"Ba1": 1.08, "Ba2": 1.0, "Ba3": 1.22, "Pd1": -1.86, "Pd2": -1.78}, "mean_basin_volumes_Å3": {"Ba": 36.2, "Pd": 49.4, "O": 20.0}}, "ground_state": {"method": "r²SCAN+rVV10", "program": "our DFT code", "energy_above_hull_meV_per_atom": 92, "magnetic_order": "none"}, "run_times": {"this_property": ["Our DFT code, r²SCAN+rVV10 single point with Bader charges (20 atoms, 144 k-points): 44 s on 16 vCPUs (AMD EPYC)."]}}